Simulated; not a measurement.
{"formula": "SrAg2CoF8", "space_group": "P1", "property": "relaxed structure and formation energy", "method": {"name": "r²SCAN+U (U = 2.3 eV on Co)", "program": "dft", "known_error": "On oxides and halides with a U in our tests, it missed measured formation enthalpies by 0.03 eV per atom and volumes by 1% on average. Its competing phases and elements may have used any of our builds. Put on one zero, their energies agreed within 0.13 meV per atom in nine of ten, but about one magnetic run in fifty ended in another state."}, "notes": ["A learned potential took the relaxation's first steps, and DFT finished it. No distortion of lower symmetry was looked for, except any that an order of spins or orbitals brings, so the crystal may be unstable against one.", "The hull is built from a list of measured and predicted phases of these elements, in the same method. Most of those were relaxed by a learned potential and then loosely by DFT, which in a few left the potential's cell as it was.", "The energies of the metals with a U, and of O₂, F₂ and Cl₂, each have a shift that is fitted to measured formation enthalpies.", "In our tests on fluorides of Cr and Co, the method favoured the metal's higher valence by about 0.2 eV per metal atom, which bears on the energy above the hull.", "A label such as Ag1 counts that element's sites, in the structure's order.", "The formation energy is relative to fcc Ag, fcc Sr (ferromagnetic in r²SCAN, unlike the real metal; the moments lower that metal by about 8 meV per Sr atom), Co's fitted energy and F₂'s fitted energy.", "Our list of phases has no other structure of this formula, so none was compared.", "Its gap is called direct or indirect in the zone of the magnetic cell, which is twice as large as the crystal's primitive cell and folds its bands.", "r²SCAN+U can choose the wrong magnetic order, or give one to a crystal that really has none.", "With a U, an order of the d orbitals can distort a crystal far more than it really does."], "caution": "Some of these results are doubtful; see the notes after them.", "structure": {"cell": {"a": 5.409, "b": 5.443, "c": 6.482, "alpha": 110.43, "beta": 110.88, "gamma": 91.14}, "sites": [["Ag", "1a", 0, 0, 0], ["Ag", "1a", 0.2626, 0.7435, 0.5004], ["Sr", "1a", 0.5298, 0.4799, 0.0011], ["Co", "1a", 0.7592, 0.2446, 0.5005], ["F", "1a", 0.0933, 0.2242, 0.7144], ["F", "1a", 0.1961, 0.6767, 0.1563], ["F", "1a", 0.3221, 0.8098, 0.8432], ["F", "1a", 0.4332, 0.2735, 0.2784], ["F", "1a", 0.5972, 0.0835, 0.6664], ["F", "1a", 0.7229, 0.5708, 0.719], ["F", "1a", 0.7857, 0.9123, 0.2866], ["F", "1a", 0.9239, 0.4122, 0.3414]], "relaxed_in": "r²SCAN+U (U = 2.3 eV on Co)", "before_relaxation": {"source": "a calculated one from the Alexandria database", "space_group": "I-4", "cell": {"a": 5.668, "c": 11.44}, "sites": [["Ag", "2a", 0, 0, 0], ["Ag", "2c", 0, 0.5, 0.25], ["Sr", "2b", 0, 0, 0.5], ["Co", "2d", 0, 0.5, 0.75], ["F", "8g", 0.1626, 0.3018, 0.6522], ["F", "8g", 0.1788, 0.7044, 0.1033]]}}, "values": {"formation_energy_eV_per_atom": -2.311, "energy_above_hull_meV_per_atom": 26, "band_gap_eV": 0.72, "gap_is_direct": false, "least_direct_gap_eV": 0.74, "density_g_per_cm3": 5.18, "volume_Å3_per_atom": 13.73, "magnetic_order": "antiferromagnetic", "kind_of_order_is_decided_in_this_method": false, "net_moment_μB_per_formula_unit": 0.0, "dimensions_of_bonding": 3, "is_polar": true, "nearest_neighbours_Å": {"Co–F": 1.88, "Ag–F": 2.02, "Sr–F": 2.43}, "neighbours": {"Ag1": "8 F at 2.40 to 2.72 Å", "Ag2": "8 F (4 at 2.02 to 2.22 and 4 at 2.76 to 2.84 Å)", "Sr": "8 F at 2.43 to 2.61 Å [2 more F at 3.41 to 3.47 Å]", "Co": "6 F at 1.88 to 2.00 Å [CoF₆ octahedron, angles 83 to 97°]", "F1 and F7": "1 Co at 1.88 to 1.90 Å, 1 Sr at 2.43 Å and 2 Ag at 2.67 to 2.84 Å", "F2 and F3": "2 Ag (1 at 2.02 and 1 at 2.40 to 2.41 Å) and 1 Sr at 2.46 to 2.47 Å", "F4, F5, F6 and F8": "1 Co at 1.89 to 2.00 Å, 2 Ag (1 at 2.21 to 2.44 and 1 at 2.64 to 2.82 Å) and 1 Sr at 2.58 to 2.61 Å"}, "shortest_distances_of_other_pairs_Å": {"Ag–Sr": 3.68, "Sr–Co": 3.71, "Ag–Co": 3.75, "Ag–Ag": 3.8}, "lowest_mixture_of_other_formulas": [{"formula": "AgCoF4", "space_group": "P2_1/c", "share_of_atoms": 0.5, "formation_energy_eV_per_atom": -1.86, "structure_is_by_analogy": true}, {"formula": "SrAgF4", "space_group": "I4/mcm", "share_of_atoms": 0.5, "formation_energy_eV_per_atom": -2.813, "structure_is_by_analogy": true}], "energy_above_that_mixture_meV_per_atom": 26}, "notes_on_the_results": {"notes": ["The crystal's structure is within 0.1 Å of space group C2.", "The crystal's relaxation began in space group I-4 with 12 atoms in the primitive cell, and didn't keep that symmetry.", "Through its 8 F, each Ag shares edges with 4 Ag, 4 Sr and 2 Co, and corners with 2 Co. Through its 8 F, Sr shares edges with 8 Ag and 2 Co, and corners with 2 Co. Through its 6 F, Co shares edges with 4 Ag and 2 Sr, and corners with 4 Ag and 2 Sr.", "The magnetic order is undecided, since the states that were compared may fill their orbitals differently.", "Against the structure on which the magnetic orders were first compared, the lowest one's relaxation strains the crystal by up to 5.5% and shifts atoms by up to 1.09 Å.", "Occupations of the d shells' natural orbitals, out of 1 for each spin, with U = 2.3 eV on Co: Co, majority 1.00 × 3, 0.99 × 2 and minority 1.00, 0.29, 0.23, 0.11 × 2.", "The electrons with a U may settle in several states, and this is the lowest that a search found in this cell. The orbitals with a U have less symmetry than the starting structure, and the atoms were free to follow.", "The crystal has moments on Ag, which has no U, and in our tests on such compounds the gap in r²SCAN+U was typically a third of HSE06's."]}, "run_times": {"relaxation_and_ground_state": ["The learned potential PET-OMat, first guess at the structure, which DFT may not use (12 atoms): 9 s on 4 vCPUs (AMD EPYC).", "r²SCAN+U single point, 20 runs: from 16 s (12 atoms, 96 k-points, light settings) to 65 s (12 atoms, 72 k-points, spin-polarised) on 4 vCPUs (AMD EPYC), summing to 10 min.", "r²SCAN+U single point, 45 runs (spin-polarised): from 12 s (12 atoms, 96 k-points, light settings) to 2.5 min (24 atoms, 300 k-points) on 16 vCPUs (AMD EPYC), summing to 35 min.", "r²SCAN+U search for the lowest filling of the orbitals, 4 runs (spin-polarised, light settings): from 1.7 min (12 atoms, 16 k-points) to 6.3 min (24 atoms, 12 k-points) on 4 vCPUs (AMD EPYC), summing to 16 min.", "r²SCAN+U relaxation, 24 runs: from 26 s (12 atoms, 140 k-points, 9 steps) to 12 min (48 atoms, 30 k-points, spin-polarised, 22 steps) on 16 vCPUs (AMD EPYC), summing to 67 min.", "r²SCAN+U single point, 2 runs (12 atoms, 128 k-points, light settings): 29 s and 52 s (spin-polarised) on 4 vCPUs (AMD EPYC).", "r²SCAN+U single point with band energies, 2 runs (24 atoms, 300 k-points, spin-polarised): 2.6 min (bands at 37 k-points) and 3.8 min (bands at 197 k-points) on 16 vCPUs (AMD EPYC).", "Together these used 31 vCPU-hours."]}}